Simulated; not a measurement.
{"formula": "InSbSe", "space_group": "Cm", "property": "spin–orbit splittings at the band edges", "method": {"name": "r²SCAN with spin–orbit coupling", "program": "dft", "known_error": "In our tests on 11 semiconductors with no atom heavier than tellurium, r²SCAN's split-off energies were typically 5% under the measured ones (in Carrier and Wei, arXiv:cond-mat/0403409), while its gaps are usually too narrow, and its spin splittings have had only one test against measurement (Sakano et al., arXiv:1205.3005)."}, "notes": ["The bands, and so the gap, were made self-consistent with spin–orbit coupling, with no atom moved.", "Coordinates of k are in the reciprocal axes of the conventional cell.", "The remaining notes are on the crystal's structure and ground state.", "The gap in r²SCAN+rVV10 is typically 20 to 30% too narrow, by our tests."], "structure": {"cell": {"a": 15.952, "b": 4.063, "c": 6.801, "beta": 114.14}, "sites": [["In", "2a", 0, 0, 0], ["In", "2a", 0.4903, 0, 0.4518], ["Sb", "2a", 0.1882, 0, 0.2714], ["Sb", "2a", 0.6816, 0, 0.5589], ["Se", "2a", 0.4206, 0, 0.7426], ["Se", "2a", 0.8943, 0, 0.2162]], "relaxed_in": "r²SCAN+rVV10", "starting_structure": "a calculated one from the Alexandria database"}, "values": {"r²SCAN_gap_without_the_coupling_eV": 1.23, "r²SCAN_gap_with_the_coupling_eV": 1.17, "valence_top_at": "near k = (0.42, 0, −0.43)", "conduction_bottom_at": "near k = (0.02, 0, −0.02)", "valence_spin_splitting_meV": 50, "conduction_spin_splitting_meV": 18, "conduction_spin_splitting_coefficient_α_eV_Å": 0.47}, "ground_state": {"method": "r²SCAN+rVV10", "program": "dft", "energy_above_hull_meV_per_atom": 29, "magnetic_order": "none"}, "notes_on_the_results": {"notes": ["Without the coupling, neither edge is a threefold level that lies clear of the other bands, so no split-off energy is given.", "Spins at the valence edge: the band's two branches lie 50 meV apart, with their spins along [0 1 0]. The edge is a valley away from the k-points at which time reversal makes them meet, so it has no linear coefficient. Of such points the band comes nearest to the edge at the zone-boundary point k = (1, 0, −0.5), 203 meV lower, near which its branches part by 2αk, with α of 0.10 eV Å roughly across [0 0 1] and next to nothing along it.", "Spins at the conduction edge: the band's two branches lie 18 meV apart. The edge lies 0.019 Å⁻¹ from Γ, where time reversal makes them meet, and 4.6 meV lower than the band there. Near Γ they part by 2αk, with a linear coefficient α of 0.47 eV Å roughly along [0 0 1], 0.40 along [0 1 0], and next to nothing at right angles to both. The spins circle round the point at right angles to k, in Rashba's pattern. Their component along any one axis makes up at most 58% of their squared length, with each direction of k weighted by its splitting squared. By the same measure, Rashba's pattern makes up 98%."]}, "run_times": {"this_property": ["r²SCAN single point, 2 runs (6 atoms): 10 s (48 k-points) and 21 s (192 k-points) on 4 vCPUs (AMD EPYC).", "r²SCAN single point with band energies, 3 runs (6 atoms, 48 k-points): from 8 s (bands at 17 k-points) to 13 s (bands at 91 k-points) on 4 vCPUs (AMD EPYC), summing to 30 s.", "r²SCAN+SOC single point with band energies (6 atoms, 48 k-points, with a search for the band edges over many further k-points): 25 s on 16 vCPUs (AMD EPYC).", "Together these used 11 vCPU-minutes."]}}